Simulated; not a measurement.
{"formula": "SrAl2O4", "space_group": "Ama2", "property": "phonon spectrum", "method": {"name": "harmonic phonons by finite displacements in r²SCAN", "program": "Our DFT code for the forces and phonopy 4.13 for the interpolation, with our own scripts for the force constants and sums", "known_error": "In our tests of r²SCAN, 11 of 136 crystals with a measured structure had an imaginary mode, and in 7 crystals whose lowest mode was at 20i to 73i cm⁻¹, VASP's lay within 9 cm⁻¹ of it."}, "notes": ["The force constants are from frozen waves at 6 distinct wavevectors, on a superlattice that is at least 10 Å across.", "The LO–TO splitting is from Born charges and ε∞ found by perturbation theory in our DFT code with r²SCAN.", "The optical frequencies at Γ are without the shift of the longitudinal modes.", "The zone's boundary is listed only where a wave doubles the cell.", "The dispersion's lines are in the reciprocal axes of the conventional cell, and run from Γ up to the wave that doubles the primitive cell. A point with * is interpolated, which is least sure for the lowest branches, and can make a real mode imaginary. At ζ = 0 the longitudinal modes have their shift for that direction. A mode with * that lies below the lowest calculated one may be the interpolation's own error.", "A negative frequency is an imaginary one.", "Wavevectors q are in the reciprocal axes of the conventional cell. After ≡ comes the shortest equivalent one.", "The remaining notes are on the crystal's structure and ground state.", "The gap in r²SCAN is typically 20 to 30% too narrow, by our tests."], "caution": "Some of these results are doubtful; see the notes after them.", "values": {"has_imaginary_modes": true, "most_imaginary_frequency_cm-1": -22, "most_imaginary_at": "Γ", "highest_frequency_cm-1": 949, "optical_frequencies_at_gamma_cm-1": [-22, 38, 113, 124, 139, 139, 144, 154, 157, 196, 239, 264, 287, 295, 300, 343, 360, 387, 392, 399, 430, 438, 451, 466, 494, 591, 592, 637, 643, 667, 687, 775, 808, 810, 814, 851, 873, 884, 932], "highest_longitudinal_frequency_at_gamma_cm-1": 949, "frequencies_at_zone_boundary_cm-1": {"q = (1/2, 0, 0)": [21, 21, 69, 69, 116, 116, 126, 126, 138, 138, 157, 157, 216, 216, 241, 241, 332, 332, 354, 354, 403, 403, 417, 417, 440, 440, 494, 494, 589, 589, 640, 640, 683, 683, 805, 805, 810, 810, 867, 867, 941, 941], "q = (0, 1/2, 1/2)": [33, 80, 96, 103, 107, 121, 128, 134, 141, 144, 177, 187, 203, 257, 264, 268, 269, 284, 325, 340, 376, 381, 399, 406, 413, 421, 486, 526, 537, 622, 640, 684, 688, 730, 804, 813, 822, 850, 857, 900, 906, 911], "q = (1/2, 1/2, 1/2)": [34, 73, 91, 100, 105, 120, 127, 134, 134, 142, 175, 197, 224, 240, 262, 268, 290, 296, 309, 339, 355, 385, 398, 405, 421, 435, 489, 492, 586, 589, 658, 668, 707, 714, 808, 812, 825, 833, 879, 880, 914, 915], "q = (0, 0, 1) ≡ (0, 1, 0)": [41, 64, 80, 96, 106, 124, 146, 150, 171, 174, 204, 214, 236, 241, 246, 254, 265, 293, 294, 332, 350, 382, 385, 393, 439, 449, 500, 550, 580, 602, 608, 650, 688, 720, 802, 805, 808, 851, 855, 896, 913, 929], "q = (1/2, 0, 1) ≡ (1/2, 1, 0)": [66, 66, 90, 90, 113, 113, 130, 130, 163, 163, 214, 214, 234, 234, 253, 253, 292, 292, 308, 308, 366, 366, 383, 383, 451, 451, 525, 525, 588, 588, 632, 632, 704, 704, 807, 807, 820, 820, 877, 877, 926, 926]}, "dispersion_cm-1": {"(ζ, 0, 0)": {"ζ = 0": [0, 0, 0, 38, 43, 113, 124, 139, 144, 154, 157, 189, 196, 239, 264, 287, 296, 300, 343, 360, 387, 399, 421, 430, 451, 466, 466, 494, 591, 592, 637, 643, 680, 687, 797, 808, 810, 814, 862, 873, 932, 949], "ζ = 1/4*": [14, 20, 51, 62, 66, 106, 126, 142, 143, 152, 154, 170, 214, 219, 253, 261, 307, 326, 352, 367, 375, 407, 421, 432, 440, 448, 485, 495, 590, 590, 638, 642, 681, 686, 800, 808, 810, 812, 863, 871, 935, 947], "ζ = 1/2": [21, 21, 69, 69, 116, 116, 126, 126, 138, 138, 157, 157, 216, 216, 241, 241, 332, 332, 354, 354, 403, 403, 417, 417, 440, 440, 494, 494, 589, 589, 640, 640, 683, 683, 805, 805, 810, 810, 867, 867, 941, 941]}, "(0, ζ, 0)": {"ζ = 0": [-22, 0, 0, 0, 38, 113, 124, 139, 139, 144, 154, 196, 202, 243, 264, 287, 295, 300, 344, 360, 392, 395, 399, 430, 438, 466, 486, 494, 592, 595, 637, 643, 667, 709, 775, 808, 810, 839, 851, 884, 932, 944], "ζ = 1/2*": [42, 55, 73, 96, 107, 117, 136, 142, 146, 156, 176, 177, 212, 241, 245, 256, 289, 314, 329, 365, 366, 375, 376, 416, 441, 454, 495, 524, 577, 607, 622, 657, 679, 713, 788, 807, 810, 842, 851, 888, 930, 932], "ζ = 1": [41, 64, 80, 96, 106, 124, 146, 150, 171, 174, 204, 214, 236, 241, 246, 254, 265, 293, 294, 332, 350, 382, 385, 393, 439, 449, 500, 550, 580, 602, 608, 650, 688, 720, 802, 805, 808, 851, 855, 896, 913, 929]}, "(0, 0, ζ)": {"ζ = 0": [-22, 0, 0, 0, 38, 113, 124, 139, 139, 154, 157, 172, 208, 239, 264, 290, 295, 300, 343, 361, 387, 392, 399, 438, 450, 451, 467, 494, 591, 595, 637, 667, 684, 687, 775, 808, 814, 851, 873, 884, 911, 932], "ζ = 5/12*": [-28, 71, 90, 108, 110, 111, 113, 122, 146, 167, 167, 194, 207, 208, 228, 280, 296, 325, 327, 348, 382, 384, 392, 405, 414, 426, 487, 519, 533, 612, 641, 689, 693, 729, 801, 812, 817, 850, 881, 882, 897, 918], "ζ = 1/2*": [-27, 77, 98, 106, 106, 112, 121, 126, 156, 166, 174, 186, 200, 221, 232, 282, 289, 311, 334, 336, 375, 386, 398, 404, 404, 430, 495, 523, 527, 617, 628, 681, 700, 742, 805, 812, 817, 850, 870, 888, 904, 913], "ζ = 1": [41, 64, 80, 96, 106, 124, 146, 150, 171, 174, 204, 214, 236, 241, 246, 254, 265, 293, 294, 332, 350, 382, 385, 393, 439, 449, 500, 550, 580, 602, 608, 650, 688, 720, 802, 805, 808, 851, 855, 896, 913, 929]}}, "density_of_states": {"bin_width_cm-1": 50, "percent_of_modes": [2, 7, 12, 7, 7, 6, 6, 8, 7, 2, 3, 3, 4, 3, 3, 1, 9, 5, 5], "percent_imaginary": "<0.1"}, "mean_frequency_cm-1": null, "zero_point_energy_meV_per_atom": null, "vibrational_entropy_J_per_K_mol_atoms": null, "isochoric_heat_capacity_J_per_K_mol_atoms": null}, "structure": {"cell": {"a": 8.49, "b": 8.859, "c": 5.127}, "sites": [["Sr", "4b", 0.25, 0.0043, 0], ["Al", "8c", 0.054, 0.1744, 0.4664], ["O", "4a", 0, 0, 0.3334], ["O", "4b", 0.25, 0.2033, 0.3744], ["O", "8c", 0.0449, 0.1774, 0.8085]], "relaxed_in": "r²SCAN", "starting_structure": "a calculated one from the Open Quantum Materials Database"}, "ground_state": {"method": "r²SCAN", "program": "our DFT code", "energy_above_hull_meV_per_atom": 15, "magnetic_order": "none"}, "notes_on_the_results": {"notes": ["There are imaginary modes at 1 of the 6 wavevectors that were calculated. The lowest calculated mode is 22i cm⁻¹ at Γ. It has 68% of its kinetic energy on O, 21% on Al and 11% on Sr. O moves furthest. So the crystal would probably distort at 0 K, unless zero-point motion prevents it. Heat can make such a structure stable, which harmonic phonons can't show.", "The sums over the modes don't count as values, since they need every mode to be real. With every imaginary mode taken as a real one of the same size, the sums over the zone give a mean frequency of 424 cm⁻¹, a zero-point energy of 78.9 meV per atom, and at 298 K an entropy of 18.8 and a heat capacity of 17.4 J/(K·mol of atoms). The lowest gap in the spectrum runs from 757 to 775 cm⁻¹.", "The remaining notes are on the crystal's structure and ground state.", "The crystal lies 15 meV per atom above another structure of this formula, a measured one (COD 2002284) in space group P2_1."]}, "run_times": {"this_property": ["Our DFT code, r²SCAN single point, 25 runs (14 atoms, 64 k-points): 12 to 20 s each on 4 vCPUs (AMD EPYC), summing to 6.7 min.", "Our DFT code, r²SCAN single point, 78 runs (28 atoms, 32 k-points): 6 to 17 s each on 16 vCPUs, summing to 13 min.", "Our DFT code, r²SCAN DFPT permittivity and Born charges with their ground state (14 atoms, 48 k-points, further k-points of its own for the field's response): 15 s on 16 vCPUs (AMD EPYC).", "phonopy, phonon spectrum and thermal properties from given force constants (14 atoms): 3 s on 4 vCPUs (AMD EPYC).", "phonopy, phonon density of states from given force constants (14 atoms): 2 s on 4 vCPUs (AMD EPYC).", "phonopy, phonon dispersion from given force constants (14 atoms): 1 s on 4 vCPUs (AMD EPYC).", "Together these used 4.0 vCPU-hours."]}}